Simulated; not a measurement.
{"material": "amorphous Si₆₆Ba₂₀La₈Al₆ oxynitride with 17% N", "family": "silicate glasses and oxynitrides", "design": {"base": "Si", "second": "La", "second_percent": 8, "third": "Ba", "third_percent": 20, "fourth": "Al", "fourth_percent": 6, "nitrogen": 17}, "nominal_atomic_percent": {"Al": 2.31, "Ba": 7.71, "La": 3.08, "N": 10.45, "O": 51.01, "Si": 25.44}, "method": "One cell of this glass, which learned potentials quenched from the melt and DFT then relaxed. One cell's values scatter about the glass's. Springs kept the hot anions from pairing. So fast a quench leaves more disorder than a real glass has, and the composition may really crystallise or unmix. VASP then calculated the cells in r²SCAN+rVV10 at one k-point, without spin. A cell counts as relaxed if no force is over 0.15 eV/Å. A learned potential proposes how the ions follow a strain or a field, and directions in which it slides are pinned. That can leave one cell's modulus a fifth too high. The moduli are Voigt's averages, an upper bound. Neighbours are counted within 1.32 times the cation's usual distance to its three nearest anions, and their means are over the cations. The mean bond length averages each kind of bond's median. The formation energy is from the elements' crystals and molecules, whose runs had their own cutoff and k-meshes, with no correction. The electrons' responses are plain r²SCAN's. The spectrum is of independent electrons on a finer mesh, with the empty bands raised by HSE06's shift. Tauc's line is fitted where α is 30,000 to 200,000 per cm, and no gap is given where it ends well below the cells' lowest transitions. The index is at 633 nm, from ε∞ in a finite field, with that spectrum's dispersion.", "check_against_measurements": {"summary": "Against measurements on dense films and bulk glasses of oxides and oxynitrides, this method's mean error, and its root-mean-square error in a change, were: density 1% low and 5% (45 cases); Young's modulus 18% low and 21% (29 cases); index 1% high and 3% (34 cases); dielectric constant κ 3% low and 37% (76 cases); Tauc gap 13% low and 23% (31 cases, and 1 with no value). Over amorphous materials of all sorts, they were 1% high and 2% for 50 bond lengths, and 1% high and 13% for 53 coordination numbers. No formation energy or thermal conductivity was compared.", "properties": {"density": {"bar": "met", "least_change_taken_as_resolved": "12%"}, "Young's modulus": {"bar": "missed, with an error in a change of 21% (23% among films), against a bar of 11% and 64% for predicting no change", "least_change_taken_as_resolved": "26%"}, "refractive index": {"bar": "missed, with an error in a change of 4.1% among films, against a bar of 3.5% and 19% for predicting no change", "least_change_taken_as_resolved": "7%"}, "dielectric constant κ": {"bar": "missed, with an error in a change of 37% (45% among films), against a bar of 15% and 90% for predicting no change", "least_change_taken_as_resolved": "45%"}, "Tauc gap": {"bar": "missed, with an error in a change of 23%, against a bar of 9% and 39% for predicting no change", "least_change_taken_as_resolved": "26%"}, "mean bond length": {"bar": "missed, with an error in a change of 2.7% among films, against a bar of 2% and 22% for predicting no change", "least_change_taken_as_resolved": "4%"}, "mean coordination number": {"bar": "missed, with an error in a change of 13% (15% among films), against a bar of 10% and 69% for predicting no change", "least_change_taken_as_resolved": "17%"}}}, "atoms_in_the_cell": {"Al": 2, "Ba": 8, "La": 3, "N": 11, "O": 51, "Si": 26}, "density_g_per_cm3": 3.815, "youngs_modulus_gpa": 90.29, "mean_coordination": 5.154, "mean_bond_length_angstrom": 2.169, "formation_energy_ev_per_atom": -2.814, "bulk_modulus_gpa": 65.313, "shear_modulus_gpa": 35.559, "failures": [], "structure_from_the_learned_potential": {"cubic_cell_side_angstrom": 11.262, "positions_angstrom": {"Al": [[7.948, 9.905, 1.541], [1.297, 2.711, 8.518]], "Ba": [[0.328, 4.168, 3.454], [0.112, 11.192, 3.022], [8.728, 7.703, 10.246], [4.633, 5.552, 0.557], [8.815, 10.038, 6.914], [1.444, 7.599, 1.043], [10.275, 4.884, 7.339], [6.796, 2.811, 1.312]], "La": [[7.429, 4.209, 4.494], [4.211, 7.571, 7.734], [0.59, 8.099, 5.42]], "N": [[2.733, 0.016, 2.414], [6.379, 9.452, 2.362], [1.946, 3.601, 10.07], [1.754, 4.323, 7.563], [0.363, 8.689, 10.118], [3.837, 5.501, 9.146], [4.432, 9.934, 4.461], [7.023, 2.383, 6.574], [8.0, 6.162, 5.963], [1.718, 10.667, 8.538], [8.296, 4.564, 11.119]], "O": [[6.686, 8.248, 4.822], [10.32, 10.961, 9.056], [9.832, 6.266, 1.131], [3.606, 8.918, 9.556], [4.917, 10.316, 0.334], [0.372, 0.18, 10.94], [4.169, 10.08, 7.332], [9.39, 8.418, 5.09], [1.682, 7.944, 7.602], [7.017, 10.768, 4.612], [1.184, 6.218, 9.553], [4.625, 3.106, 7.753], [1.726, 2.392, 1.347], [1.806, 9.118, 3.641], [8.987, 4.026, 2.369], [3.275, 6.266, 6.153], [11.051, 7.281, 3.127], [2.37, 10.975, 5.79], [5.116, 4.639, 3.028], [8.388, 6.719, 3.377], [9.05, 1.249, 10.826], [1.247, 1.585, 7.215], [8.404, 3.132, 8.781], [9.183, 0.747, 4.687], [9.584, 1.638, 6.997], [6.093, 4.158, 9.699], [0.175, 1.864, 4.699], [4.067, 0.357, 9.516], [3.701, 2.472, 3.07], [4.192, 1.615, 0.657], [8.042, 5.65, 8.662], [0.749, 5.69, 5.506], [0.007, 10.415, 6.334], [9.208, 8.691, 1.701], [5.688, 7.732, 0.361], [11.009, 2.338, 9.34], [10.999, 3.938, 0.636], [8.414, 0.132, 2.331], [7.074, 2.01, 3.608], [7.761, 0.582, 8.633], [5.83, 5.462, 7.408], [2.064, 5.034, 1.15], [6.876, 7.869, 7.923], [5.115, 3.417, 5.206], [7.877, 10.188, 10.99], [6.363, 1.045, 10.728], [9.51, 3.491, 5.199], [10.437, 7.373, 8.099], [4.677, 1.003, 6.073], [2.724, 4.215, 4.712], [3.807, 8.727, 2.06]], "Si": [[0.635, 7.625, 8.796], [5.215, 8.98, 1.21], [1.395, 3.754, 0.401], [6.077, 9.554, 4.022], [8.137, 7.435, 4.864], [4.813, 0.48, 10.932], [4.12, 3.759, 3.957], [9.621, 7.28, 2.428], [3.968, 10.845, 5.87], [7.846, 0.642, 3.781], [5.004, 4.509, 8.48], [9.522, 4.622, 0.964], [3.362, 10.297, 8.819], [5.378, 2.4, 6.463], [7.203, 6.391, 7.414], [1.232, 0.005, 6.956], [0.489, 10.277, 9.684], [3.173, 9.856, 3.167], [7.78, 0.374, 10.264], [3.056, 1.54, 1.901], [10.024, 1.967, 5.417], [8.12, 1.957, 7.695], [2.226, 4.993, 9.095], [2.185, 5.108, 6.057], [7.733, 4.339, 9.621], [10.496, 1.036, 10.064]]}}, "structure_relaxed_by_dft": {"cubic_cell_side_angstrom": 11.248, "positions_angstrom": {"Al": [[7.957, 9.892, 1.543], [1.31, 2.712, 8.514]], "Ba": [[0.319, 4.187, 3.463], [0.1, 11.18, 3.031], [8.718, 7.7, 10.237], [4.611, 5.557, 0.579], [8.781, 10.024, 6.903], [1.422, 7.604, 1.056], [10.285, 4.865, 7.366], [6.773, 2.803, 1.307]], "La": [[7.422, 4.202, 4.501], [4.225, 7.562, 7.731], [0.569, 8.093, 5.418]], "N": [[2.713, 0.007, 2.4], [6.379, 9.43, 2.357], [1.943, 3.606, 10.064], [1.788, 4.314, 7.554], [0.355, 8.681, 10.094], [3.843, 5.5, 9.146], [4.421, 9.915, 4.444], [7.022, 2.382, 6.556], [8.008, 6.152, 5.962], [1.705, 10.655, 8.506], [8.282, 4.552, 11.116]], "O": [[6.668, 8.235, 4.833], [10.302, 10.96, 9.033], [9.822, 6.257, 1.133], [3.586, 8.908, 9.546], [4.92, 10.3, 0.323], [0.369, 0.182, 10.924], [4.16, 10.065, 7.314], [9.371, 8.419, 5.066], [1.682, 7.934, 7.577], [7.012, 10.752, 4.608], [1.183, 6.215, 9.534], [4.619, 3.088, 7.753], [1.724, 2.399, 1.361], [1.799, 9.085, 3.624], [8.977, 4.022, 2.385], [3.293, 6.268, 6.14], [11.035, 7.224, 3.151], [2.36, 10.974, 5.768], [5.116, 4.64, 3.028], [8.352, 6.72, 3.361], [9.036, 1.263, 10.81], [1.23, 1.597, 7.204], [8.399, 3.124, 8.776], [9.17, 0.767, 4.68], [9.583, 1.632, 6.997], [6.088, 4.14, 9.695], [0.189, 1.862, 4.691], [4.053, 0.357, 9.494], [3.718, 2.46, 3.066], [4.182, 1.615, 0.652], [8.04, 5.644, 8.663], [0.753, 5.687, 5.519], [11.236, 10.415, 6.299], [9.232, 8.688, 1.713], [5.715, 7.719, 0.338], [11.0, 2.352, 9.326], [10.983, 3.928, 0.64], [8.395, 0.143, 2.326], [7.047, 2.016, 3.601], [7.751, 0.579, 8.621], [5.833, 5.437, 7.4], [2.056, 5.045, 1.162], [6.858, 7.854, 7.915], [5.104, 3.411, 5.207], [7.879, 10.174, 10.983], [6.352, 1.045, 10.709], [9.514, 3.499, 5.217], [10.422, 7.369, 8.062], [4.676, 0.996, 6.058], [2.722, 4.218, 4.697], [3.808, 8.703, 2.041]], "Si": [[0.631, 7.621, 8.776], [5.224, 8.963, 1.198], [1.394, 3.756, 0.408], [6.071, 9.536, 4.014], [8.12, 7.425, 4.861], [4.803, 0.478, 10.909], [4.119, 3.754, 3.953], [9.61, 7.264, 2.435], [3.959, 10.826, 5.848], [7.83, 0.651, 3.781], [4.999, 4.495, 8.478], [9.509, 4.613, 0.972], [3.344, 10.285, 8.796], [5.375, 2.389, 6.459], [7.204, 6.374, 7.408], [1.215, 0.018, 6.929], [0.482, 10.269, 9.661], [3.166, 9.831, 3.149], [7.773, 0.372, 10.253], [3.049, 1.535, 1.9], [10.024, 1.968, 5.421], [8.115, 1.952, 7.684], [2.232, 4.992, 9.086], [2.198, 5.107, 6.055], [7.726, 4.33, 9.617], [10.484, 1.049, 10.048]]}}, "run_times": ["melt and quench on the learned potential PET-MAD-S 1.6 (with VASP's single points, to correct its pressure), 6 runs (99 to 101 atoms): 7,396 to 8,156 s each on 4 vCPUs (AMD EPYC).", "r²SCAN+rVV10 relaxation in VASP, 6 runs (99 to 101 atoms): 236 to 868 s each on 16 vCPUs (AMD EPYC, Intel Xeon).", "r²SCAN response to a field in VASP, 4 runs (99 to 101 atoms): 1,182 to 3,063 s each on 16 vCPUs (AMD EPYC, Intel Xeon).", "r²SCAN+rVV10 force constants in VASP, 4 runs (99 to 101 atoms): 620 to 757 s each on 16 vCPUs (AMD EPYC, Intel Xeon).", "r²SCAN+rVV10 elastic constants in VASP, 6 runs (99 to 101 atoms): 890 to 1,211 s each on 16 vCPUs (AMD EPYC, Intel Xeon).", "HSE06 levels in VASP, 4 runs (99 to 101 atoms): 187 to 277 s each on 16 vCPUs (AMD EPYC).", "r²SCAN optical spectrum in VASP, 4 runs (99 to 101 atoms): 623 to 961 s each on 16 vCPUs (AMD EPYC, Intel Xeon)."]}